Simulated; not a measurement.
{"formula": "Fe6CoGe", "space_group": "R-3m", "property": "magnetic ground state among collinear orders", "method": {"name": "r²SCAN", "program": "dft", "known_error": "On metals of V to Ni other than oxides and halides in our tests, it told rightly whether a magnet has a net moment or is an antiferromagnet in 82 of 96, made strong magnets' net moments 14% too large on average, and gave moments to 13 of 22 that have no magnetic order. Its competing phases and elements may have used one too. Put on one zero, their energies agreed within 0.13 meV per atom in nine of ten, but about one magnetic run in fifty ended in another state."}, "notes": ["The moments are spins alone, and a site's is that within a sphere whose radius is about 0.4 of its atom's shortest bond.", "A label such as Fe1 counts that element's sites, in the structure's order.", "Moments that are too large can reverse the polarisation's sign, as they do in iron.", "r²SCAN puts the magnetic metals Cr, Fe and Co too low in energy beside many of their compounds, so one that has been made can seem unstable, most of all where that element is among its competing phases.", "In our tests r²SCAN made most magnetic metals' net moments too large, a few by over half. A weak moment can be several times too large, and even a large one may not be real."], "caution": "Some of these results are doubtful; see the notes after them.", "structure": {"cell": {"a": 4.051, "c": 19.955}, "sites": [["Fe", "6c", 0, 0, 0.1215], ["Fe", "6c", 0, 0, 0.2478], ["Fe", "6c", 0, 0, 0.3722], ["Co", "3a", 0, 0, 0], ["Ge", "3b", 0, 0, 0.5]], "relaxed_in": "r²SCAN", "starting_structure": "a calculated one from the Alexandria database"}, "values": {"magnetic_order": "ferromagnetic", "kind_of_order_is_decided_in_this_method": true, "net_moment_μB_per_formula_unit": 17.65, "magnetisation_T": 2.18, "site_moments_μB": {"Fe1": 2.61, "Fe2": 2.68, "Fe3": 2.93, "Co": 2.04, "Ge": -0.07}, "spin_polarisation_at_fermi_level_percent": -37, "list_of_orders": [{"order": "parallel spins", "energy_meV_per_magnetic_atom": 0}, {"order": "spins opposed in none of the Co–Fe1 pairs at 2.42 Å, none of the Fe1–Fe2 pairs at 2.45 Å, all at 2.52 Å and none of the Fe2–Fe3 pairs at 2.52 Å", "energy_meV_per_magnetic_atom": 51}, {"order": "spins opposed in none of the Co–Fe1 pairs at 2.42 Å, 1/3 of the Fe1–Fe2 pairs at 2.45 Å, none at 2.52 Å and 1/3 of the Fe2–Fe3 pairs at 2.52 Å", "energy_meV_per_magnetic_atom": 178}, {"order": "Co opposed to Fe (spins opposed in all of the Co–Fe1 pairs at 2.42 Å, none of the Fe1–Fe2 pairs at 2.45 Å, none at 2.52 Å and none of the Fe2–Fe3 pairs at 2.52 Å) (1.5 μB on Co)", "energy_meV_per_magnetic_atom": 248}]}, "ground_state": {"method": "r²SCAN", "program": "dft", "energy_above_hull_meV_per_atom": 20}, "notes_on_the_results": {"notes": ["By their coarse meshes of k-points, the list's energies can be several meV off.", "The polarisation is averaged over about 0.1 eV, and is negative since it favours the minority spin.", "This is the lowest state found from 38 collinear starts. The list's distances and energies, per Fe or Co atom, are from rougher runs with fewer k-points, on the structure relaxed from parallel spins. With the two compared states relaxed and with the full k-points, the best other state lies 47 meV per Fe or Co atom higher. The list leaves out further states, from +199 up."]}}